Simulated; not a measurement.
{"material": "amorphous Sc₁O₁.₀₉N₀.₂₇ on GaN", "family": "amorphous insulators on GaN and silicon carbide", "design": {"channel": "GaN", "host": "Sc", "guest": "Sc", "share": 0.5, "nitrogen": 0.2}, "what": "one cell of amorphous Sc₁O₁.₀₉N₀.₂₇", "formula": "Sc47N13O51", "method": "Quenched from the melt with the learned potential PET-MAD, which also gave the vibrations, and relaxed with its cell in r²SCAN (our DFT code). The gap with vibrations is from one snapshot, so its difference from the gap at rest is noisy. A gap is at Γ. It passes over one filled level for every 20 anions, and up to as many empty ones that are spread over fewer than ten atoms. Our DFT code is version 0.2.0, and VASP is version 6.6.1, in our patched build r10. PET-MAD gives forces in two ways, as the gradient of its energy and by a quicker direct prediction, which needn't agree with it. This cell was quenched with the gradient, and the glasses in the method's own check against measurements with the direct forces. The optical permittivity is from r²SCAN in VASP.", "check_against_measurements": {"summary": "Barriers for holes were compared with 18 photoemission values from three groups, mostly of simple oxides on GaN. A change of insulator within one group's values was 0.63 eV off, against 1.03 eV for predicting no change, but among the metal oxides alone it was hardly better than predicting no change. Barriers for electrons failed the same check (1.6 eV off, no better than no change), and oxynitrides, the interface's own dipole and the other properties are unchecked.", "properties": {"barrier for holes": {"bar": "missed, with an error in a change of 0.63 eV, where 0.5 was allowed and predicting no change gives 1.03", "least_change_taken_as_resolved": "0.65 eV"}}, "failed": {"barrier for electrons": "an error in a change of 1.63 eV, against a bar of 0.50 and 1.60 for predicting no change"}}, "known_limit": "Against 12 measured cases on GaN and SiC, ten of this method's conduction edges were within about 0.8 eV, as often high as low. MgO's was about 3 eV too low, and that of an oxide of Al and Ti 1.5 eV too high. So a change in the barrier for electrons between insulators was no better than predicting none.", "caveats": ["By our own rule, a cell is partly crystallised if its cations' strongest Bragg peak is over half a perfect crystal's. Glassy ones have 0.15 to 0.4 of it, and some lie between.", "The hybrid's gaps of these glasses can miss those of real films by about 2 eV either way. Silica's is 9.9 eV against a measured 8.9 (Afanas'ev and Stesmans, 2000), and MgO's barriers on GaN are 2.3 eV for holes and 0.1 for electrons, against a measured 1.2 and 2.8 (Supardan and colleagues, 2019)."], "quench_ps": 14.1, "partly_crystallised": false, "density_g_cm3": 3.708, "optical_permittivity_zz": 4.818, "gap_ev": {"r2scan": 3.144, "hse06": 4.097, "dielectric_dependent_pbe0": 4.49, "dielectric_dependent_pbe0_with_vibrations": 4.241}, "cations": {"Sc": {"anions_around": 5.766, "median_bond_angstrom": 2.131}}, "largest_force_left_ev_angstrom": 0.106, "structure_from_learned_potential": {"lattice_angstrom": [[11.234, 0.0, 0.0], [0.0, 11.234, 0.0], [0.0, 0.0, 11.234]], "sites_fractional": [["O", 0.9986, 0.1737, 0.1897], ["O", 0.4278, 0.6638, 0.3559], ["O", 0.2199, 0.4727, 0.8448], ["Sc", 0.2326, 0.747, 0.6887], ["O", 0.0073, 0.3186, 0.7667], ["Sc", 0.6305, 0.4539, 0.8776], ["Sc", 0.7603, 0.0078, 0.9349], ["O", 0.2966, 0.7384, 0.861], ["Sc", 0.3039, 0.3185, 0.4302], ["Sc", 0.9807, 0.7755, 0.9081], ["Sc", 0.5246, 0.5209, 0.4149], ["O", 0.7053, 0.9468, 0.759], ["N", 0.1069, 0.578, 0.622], ["N", 0.5436, 0.8309, 0.0854], ["O", 0.6027, 0.6559, 0.5268], ["Sc", 0.707, 0.7549, 0.1078], ["Sc", 0.7289, 0.5179, 0.5733], ["Sc", 0.0511, 0.4296, 0.9039], ["O", 0.4766, 0.1295, 0.6978], ["Sc", 0.5158, 0.939, 0.7078], ["O", 0.5477, 0.1633, 0.2419], ["Sc", 0.722, 0.7425, 0.8172], ["Sc", 0.3362, 0.4453, 0.9776], ["Sc", 0.8188, 0.2854, 0.7786], ["O", 0.5999, 0.0662, 0.9732], ["N", 0.3823, 0.6177, 0.0823], ["O", 0.4177, 0.9113, 0.3332], ["O", 0.7637, 0.3481, 0.6075], ["Sc", 0.5922, 0.0075, 0.1466], ["O", 0.039, 0.6128, 0.9512], ["N", 0.1157, 0.0092, 0.9606], ["O", 0.5686, 0.9232, 0.5443], ["Sc", 0.066, 0.7928, 0.3391], ["O", 0.8754, 0.5969, 0.5144], ["N", 0.6292, 0.2895, 0.8049], ["O", 0.2214, 0.7085, 0.2745], ["Sc", 0.0455, 0.1534, 0.3599], ["N", 0.1255, 0.2686, 0.9751], ["Sc", 0.2173, 0.6803, 0.0151], ["N", 0.3817, 0.1461, 0.4533], ["O", 0.8274, 0.4333, 0.8819], ["Sc", 0.1021, 0.3229, 0.1451], ["N", 0.1427, 0.7991, 0.5131], ["O", 0.3214, 0.9211, 0.6808], ["O", 0.6774, 0.5689, 0.7378], ["Sc", 0.8434, 0.1935, 0.1183], ["Sc", 0.3887, 0.2345, 0.2032], ["Sc", 0.248, 0.9254, 0.8648], ["Sc", 0.2791, 0.026, 0.3531], ["O", 0.5375, 0.7677, 0.7799], ["O", 0.6661, 0.634, 0.9715], ["O", 0.8113, 0.8294, 0.9562], ["Sc", 0.8035, 0.4927, 0.0453], ["O", 0.6672, 0.3898, 0.0778], ["Sc", 0.5642, 0.7964, 0.4066], ["Sc", 0.0411, 0.4916, 0.4677], ["O", 0.953, 0.4153, 0.098], ["O", 0.7763, 0.2573, 0.2754], ["Sc", 0.3074, 0.1156, 0.6281], ["Sc", 0.6266, 0.342, 0.243], ["O", 0.2307, 0.492, 0.4175], ["O", 0.6629, 0.7084, 0.2846], ["Sc", 0.0349, 0.1463, 0.8701], ["O", 0.9143, 0.8891, 0.591], ["Sc", 0.7912, 0.0139, 0.6064], ["Sc", 0.2591, 0.145, 0.002], ["O", 0.8873, 0.8086, 0.3321], ["O", 0.8977, 0.1357, 0.6749], ["N", 0.1854, 0.4901, 0.1123], ["O", 0.6703, 0.1519, 0.5202], ["O", 0.0572, 0.7745, 0.1025], ["Sc", 0.2637, 0.6675, 0.4496], ["O", 0.6941, 0.4652, 0.3817], ["Sc", 0.0251, 0.59, 0.1457], ["Sc", 0.0797, 0.9526, 0.6076], ["O", 0.8852, 0.0838, 0.4234], ["O", 0.1046, 0.9661, 0.2977], ["Sc", 0.1393, 0.9364, 0.1201], ["O", 0.2809, 0.847, 0.0614], ["O", 0.2085, 0.2566, 0.2927], ["O", 0.3464, 0.6264, 0.6128], ["Sc", 0.5094, 0.6104, 0.6861], ["Sc", 0.3116, 0.535, 0.2353], ["O", 0.1494, 0.0874, 0.4988], ["N", 0.3976, 0.2755, 0.0208], ["Sc", 0.8163, 0.2564, 0.4511], ["N", 0.4404, 0.394, 0.3002], ["Sc", 0.9728, 0.7118, 0.6205], ["O", 0.6519, 0.9499, 0.3255], ["O", 0.8417, 0.6274, 0.1534], ["O", 0.1424, 0.0956, 0.724], ["O", 0.0078, 0.5986, 0.3248], ["O", 0.2904, 0.0748, 0.1704], ["Sc", 0.5824, 0.2726, 0.6322], ["Sc", 0.4814, 0.7013, 0.9533], ["Sc", 0.5451, 0.0659, 0.4212], ["Sc", 0.8242, 0.9698, 0.2982], ["O", 0.3616, 0.0562, 0.8875], ["Sc", 0.2428, 0.4756, 0.672], ["O", 0.8583, 0.1623, 0.9272], ["Sc", 0.0599, 0.2333, 0.6193], ["O", 0.0912, 0.8335, 0.7638], ["O", 0.5162, 0.4364, 0.5788], ["O", 0.4656, 0.5266, 0.8541], ["Sc", 0.396, 0.7861, 0.1901], ["Sc", 0.819, 0.6396, 0.3354], ["O", 0.2414, 0.3022, 0.6079], ["N", 0.7784, 0.0196, 0.127], ["Sc", 0.5017, 0.1796, 0.8879], ["N", 0.9968, 0.3094, 0.4612], ["O", 0.8853, 0.7041, 0.7717]]}, "structure_after_r2scan": {"lattice_angstrom": [[11.328, 0.174, -0.026], [0.174, 10.848, 0.153], [-0.026, 0.153, 11.341]], "sites_fractional": [["O", 0.9906, 0.139, 0.1839], ["O", 0.4511, 0.6475, 0.3473], ["O", 0.2298, 0.4264, 0.8262], ["Sc", 0.2573, 0.7733, 0.6909], ["O", 0.9653, 0.3272, 0.7447], ["Sc", 0.5607, 0.4206, 0.9532], ["Sc", 0.7509, 0.0014, 0.9209], ["O", 0.3082, 0.7925, 0.8746], ["Sc", 0.306, 0.297, 0.4281], ["Sc", 0.9919, 0.7947, 0.9234], ["Sc", 0.5182, 0.4897, 0.4258], ["O", 0.7051, 0.9809, 0.747], ["N", 0.1003, 0.5406, 0.6411], ["N", 0.5459, 0.8252, 0.0996], ["O", 0.6063, 0.6246, 0.5257], ["Sc", 0.716, 0.7579, 0.1114], ["Sc", 0.7493, 0.5097, 0.5539], ["Sc", 0.0411, 0.466, 0.8357], ["O", 0.4944, 0.1216, 0.7035], ["Sc", 0.5439, 0.9277, 0.7047], ["O", 0.5062, 0.1495, 0.2257], ["Sc", 0.7602, 0.6558, 0.8468], ["Sc", 0.304, 0.4995, 0.9751], ["Sc", 0.7874, 0.3438, 0.7941], ["O", 0.581, 0.0399, 0.9563], ["N", 0.3691, 0.6413, 0.0818], ["O", 0.4176, 0.885, 0.3721], ["O", 0.7553, 0.3314, 0.6131], ["Sc", 0.5866, 0.0061, 0.1359], ["O", 0.1048, 0.6217, 0.9608], ["N", 0.0649, 0.9745, 0.9458], ["O", 0.5973, 0.9038, 0.5427], ["Sc", 0.0863, 0.801, 0.3064], ["O", 0.8926, 0.5978, 0.5024], ["N", 0.6082, 0.3113, 0.8181], ["O", 0.2429, 0.7084, 0.2772], ["Sc", 0.0505, 0.1496, 0.3619], ["N", 0.0659, 0.2913, 0.9491], ["Sc", 0.2245, 0.7529, 0.0319], ["N", 0.3767, 0.1247, 0.4774], ["O", 0.846, 0.4769, 0.907], ["Sc", 0.0912, 0.2974, 0.1303], ["N", 0.1727, 0.8104, 0.5109], ["O", 0.3339, 0.9347, 0.672], ["O", 0.7056, 0.5395, 0.7235], ["Sc", 0.8305, 0.1898, 0.1041], ["Sc", 0.3552, 0.2558, 0.1697], ["Sc", 0.2185, 0.9682, 0.8496], ["Sc", 0.2645, 0.9731, 0.438], ["O", 0.5714, 0.753, 0.7857], ["O", 0.6594, 0.611, 1.0], ["O", 0.8102, 0.8134, 0.9455], ["Sc", 0.8006, 0.4851, 0.0736], ["O", 0.6809, 0.3496, 0.0928], ["Sc", 0.5823, 0.776, 0.4057], ["Sc", 0.0562, 0.4901, 0.4631], ["O", 0.9465, 0.4094, 0.1439], ["O", 0.7606, 0.2006, 0.2744], ["Sc", 0.3162, 0.1245, 0.6525], ["Sc", 0.6098, 0.3029, 0.2518], ["O", 0.249, 0.4975, 0.4392], ["O", 0.693, 0.697, 0.2895], ["Sc", 0.996, 0.1522, 0.8555], ["O", 0.9036, 0.8617, 0.5899], ["Sc", 0.7871, 0.0026, 0.5929], ["Sc", 0.2401, 0.2547, 0.9206], ["O", 0.9083, 0.8357, 0.3169], ["O", 0.9227, 0.0973, 0.6692], ["N", 0.2087, 0.4455, 0.1298], ["O", 0.6609, 0.1453, 0.5078], ["O", 0.0665, 0.7856, 0.1215], ["Sc", 0.2944, 0.6806, 0.4492], ["O", 0.6804, 0.4092, 0.3955], ["Sc", 0.0457, 0.5742, 0.1367], ["Sc", 0.046, 0.9644, 0.6189], ["O", 0.8897, 0.0762, 0.4328], ["O", 0.1422, 0.9777, 0.3019], ["Sc", 0.131, 0.0082, 0.1169], ["O", 0.2849, 0.9042, 0.1041], ["O", 0.1993, 0.2451, 0.3008], ["O", 0.3611, 0.6382, 0.6236], ["Sc", 0.5282, 0.5944, 0.6989], ["Sc", 0.3202, 0.5338, 0.2391], ["O", 0.1334, 0.0874, 0.5143], ["N", 0.4103, 0.3229, 0.9978], ["Sc", 0.8065, 0.2509, 0.4455], ["N", 0.4348, 0.3804, 0.2992], ["Sc", 0.9913, 0.6988, 0.6356], ["O", 0.6471, 0.9457, 0.3148], ["O", 0.8658, 0.638, 0.1413], ["O", 0.1394, 0.1037, 0.7398], ["O", 0.0354, 0.6053, 0.3148], ["O", 0.2282, 0.1628, 0.0845], ["Sc", 0.5844, 0.2654, 0.6345], ["Sc", 0.4872, 0.7184, 0.9562], ["Sc", 0.5328, 0.0487, 0.421], ["Sc", 0.8132, 0.9957, 0.2907], ["O", 0.3292, 0.1124, 0.854], ["Sc", 0.266, 0.4681, 0.652], ["O", 0.8271, 0.1745, 0.9168], ["Sc", 0.0519, 0.2402, 0.6145], ["O", 0.0969, 0.8334, 0.75], ["O", 0.4743, 0.4112, 0.5855], ["O", 0.4571, 0.5501, 0.8633], ["Sc", 0.3996, 0.7969, 0.2061], ["Sc", 0.8609, 0.6658, 0.3274], ["O", 0.2331, 0.295, 0.6016], ["N", 0.7676, 0.0118, 0.1096], ["Sc", 0.4954, 0.1744, 0.8779], ["N", 0.9858, 0.3143, 0.4556], ["O", 0.9279, 0.6684, 0.7946]]}, "run_times": ["r²SCAN and HSE06 on the channel's crystal in our DFT code (4 atoms): 11 s on 16 vCPUs (Intel Xeon).", "melt and quench of the insulator on the channel with PET-MAD, 10 runs (292 atoms): 821 to 1,884 s each on 16 vCPUs (AMD EPYC, Intel Xeon).", "r²SCAN relaxation of the stack in our DFT code, 10 runs (382 atoms): 404 to 891 s each on 16 vCPUs (AMD EPYC, Intel Xeon).", "melt, quench and vibrations of the glass with PET-MAD, on its energy's gradient, 6 runs (111 atoms): 4,230 to 4,331 s each on 4 vCPUs (AMD EPYC).", "r²SCAN relaxation of the glass in our DFT code, 6 runs (111 atoms): 90 to 473 s each on 16 vCPUs (AMD EPYC).", "levels of the glass in our DFT code, once with HSE06 and twice with dielectric-dependent PBE0, 6 runs (111 atoms): 248 to 349 s each on 16 vCPUs (AMD EPYC, Intel Xeon)."]}